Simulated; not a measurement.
{"formula": "BN", "crystal": "cubic BN", "space_group": "F-43m", "property": "how much a point defect lowers the lattice thermal conductivity", "of": {"defect": "Co on B's site", "site": "4a (0, 0, 0)", "charge": 1, "unpaired_electrons": 1, "masses_amu": {"Co": 58.9, "B": 10.8}, "1e20_per_cm3_as_percent_of_the_atoms": 0.059}, "method": {"programs": "VASP 6.6.1, with our own scripts for the relaxations and force constants", "steps": ["The defect's spin and starting structure were taken from a separate search of ours in VASP, among several structures. By that search's energies in r²SCAN, set against HSE06's band edges, this is its stable charge for Fermi levels from 0.62 to 1.61 eV above the valence-band top, in a gap of 5.79 eV.", "The aim was to relax it in r²SCAN in supercells of 64 and 216 sites, and in HSE06 and PBEsol in 64, in a uniform background charge, and to take its force constants from moving the nearby atoms by ±0.02 Å, for its scattering of phonons. The runs have a cutoff of 420 eV and one k-point, away from Γ, but for r²SCAN's relaxation in the small supercell, which has 4 symmetric ones."], "sites_in_the_supercells": {"small": 64, "large": 216}}, "no_result": "Its force constants in r²SCAN, in the small supercell, leave one distortion unstable, but relaxing along that gained under 1 meV. So either its well is too flat for these force constants to resolve, or the single k-point has softened it, and no harmonic scattering rates can be given.", "structure": {"host": {"cell_in_Å": {"r²SCAN": {"a": 3.613}, "HSE06": {"a": 3.597}, "PBEsol": {"a": 3.607}}, "sites_in_r²SCAN": [["B", "4a", 0.0, 0.0, 0.0], ["N", "4c", 0.25, 0.25, 0.25]], "starting_structure": "a measured one from the Crystallography Open Database"}}, "notes": ["VASP prints its BRMIX warning once in a charged cell's first, rough run, since that starts from neutral atoms' density. That one is harmless."], "run_times": ["r²SCAN relaxation in VASP, 2 runs (64 atoms): 356 to 844 s each on 32 vCPUs (AMD EPYC).", "r²SCAN relaxation in VASP, 2 runs (64 atoms): 76 to 115 s each on 16 vCPUs (AMD EPYC, Intel Xeon).", "r²SCAN force constants in VASP, 2 runs (64 atoms): 3,207 to 4,662 s each on 16 vCPUs (Intel Xeon).", "the change in the force constants, and the supercell's stability, 2 runs: 1 to 2 s each on 4 vCPUs (Intel Xeon)."]}